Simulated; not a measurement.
{"formula": "MgPd3Sb", "space_group": "P2/m", "property": "Bader charges", "method": {"name": "r²SCAN, with Bader's analysis of the density", "program": "our DFT code", "known_error": "In our tests on over 100 crystals, our DFT code's and VASP's mean charges of an element differed by 0.01 e in the median, and by about 0.3 e at most, in perchlorates, where our DFT code's match a calculation with all the electrons."}, "notes": ["Sites are numbered by element in the order of the structure's list, and are given only where an element's atoms differ by 0.05 e or more.", "A Bader charge is not an oxidation state: in a salt it's usually smaller, and in an alloy it also counts how the atoms share the space.", "Our own script averages the atoms' charges, and gives any maximum of the density on a bond between two like atoms of a non-metal or metalloid to those atoms.", "Electrons between the atoms, as in an electride, count as an atom's unless the density has a maximum there.", "The values leave out spin–orbit coupling."], "structure": {"cell": {"a": 5.449, "b": 4.145, "c": 8.433, "beta": 107.45}, "sites": [["Mg", "2m", 0.1724, 0, 0.8466], ["Pd", "1b", 0, 0.5, 0], ["Pd", "1e", 0.5, 0.5, 0], ["Pd", "2m", 0.3315, 0, 0.1836], ["Pd", "2n", 0.0936, 0.5, 0.3488], ["Sb", "2n", 0.4089, 0.5, 0.6626]], "relaxed_in": "r²SCAN", "starting_structure": "a calculated one from the Alexandria database"}, "values": {"mean_charges_e": {"Mg": 1.6, "Pd": -0.62, "Sb": 0.26}, "charges_of_unlike_sites_e": {"Pd1": -0.65, "Pd2": -0.65, "Pd3": -0.68, "Pd4": -0.53}, "mean_basin_volumes_Å3": {"Mg": 5.7, "Pd": 20.6, "Sb": 23.4}}, "ground_state": {"method": "r²SCAN", "program": "our DFT code", "energy_above_hull_meV_per_atom": 87, "magnetic_order": "none"}, "run_times": {"this_property": ["Our DFT code, r²SCAN single point with Bader charges (10 atoms, 486 k-points): 31 s on 16 vCPUs (Intel Xeon)."]}}